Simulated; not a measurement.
{"formula": "AgAuCl2", "space_group": "C2/m", "property": "orbital make-up of the electronic states", "method": {"name": "r²SCAN+rVV10, with Löwdin's projections of the states", "program": "our DFT code", "known_error": "In our tests on 61 crystals, our DFT code and VASP agreed within 0.05 eV on a centre and 1 point on a share nine times in ten, but another choice of orbitals often changes a share by 10 to 60% of itself, and typically moves a centre by 0.1 eV, or by 0.3 for an early metal's d and 0.7 for a metal's p."}, "notes": ["Our DFT code projects the states on free atoms' orbitals, made orthogonal by Löwdin's method, and our own script averages over energy, so counts and shares are approximate.", "A shell's centre is the mean energy of the middle 80% of its filled states, over all its element's atoms, and its marks are the means around their 10% and 90% points. Its count includes its share of the bonds, so a formally empty shell has one too.", "Energies are from the valence-band top, and states are counted down to −12 eV, or −17 for Cl 3p. A shell may have gaps between its marks, so its centre is a mean and needn't be a level. Weight in a distant band can pull a mark far out, and the centre too.", "The shares of the highest filled and the lowest empty state are means over any states that are degenerate with them. Those within 0.3 eV can differ, since a flatter band nearby can outweigh that state.", "These states are calculated without spin–orbit coupling, which would split Au 5d.", "The remaining notes are on the crystal's structure and ground state.", "r²SCAN+rVV10 puts Cu's and Ag's filled d levels too high, so such a compound's gap is typically 1 to 2 eV too narrow, and can close."], "caution": "Some of these results are doubtful; see the notes after them.", "structure": {"cell": {"a": 9.888, "b": 3.783, "c": 4.939, "beta": 96.2}, "sites": [["Ag", "2a", 0, 0, 0], ["Au", "2d", 0, 0.5, 0.5], ["Cl", "4i", 0.3294, 0, 0.779]], "relaxed_in": "r²SCAN+rVV10", "starting_structure": "a calculated one from the Alexandria database"}, "values": {"filled_shells": {"Ag 4d": {"electrons_per_atom": 9.9, "centre_eV": -2.46, "lower_mark_eV": -4.0, "upper_mark_eV": -1.0}, "Au 5d": {"electrons_per_atom": 9.6, "centre_eV": -2.75, "lower_mark_eV": -5.0, "upper_mark_eV": -1.2}, "Cl 3p": {"electrons_per_atom": 5.4, "centre_eV": -3.27, "lower_mark_eV": -5.5, "upper_mark_eV": -0.7}}, "shares_within_0.3_eV_of_the_valence_band_top_percent": {"Cl 3p": 51, "Ag 4d": 31, "Au 5d": 13, "the rest": 5}, "shares_within_0.3_eV_of_the_conduction_band_bottom_percent": {"Cl 3p": 28, "Au 5d": 17, "Ag 4d": 2, "the rest": 53}, "shares_of_the_highest_filled_state_percent": {"Cl 3p": 64, "Ag 4d": 26, "Au 5d": 9}, "shares_of_the_lowest_empty_state_percent": {"Cl 3p": 25, "Au 5d": 18, "Ag 4d": 2, "the rest": 54}}, "ground_state": {"method": "r²SCAN+rVV10", "program": "our DFT code", "energy_above_hull_meV_per_atom": 59, "magnetic_order": "none"}, "notes_on_the_results": {"notes": ["The rest of the states lies in shells that aren't named, such as most elements' outer s, or in no orbital, as between the atoms. At the conduction-band bottom it is so large that the named shells are a poor description. Most metals' empty p shells aren't projected on, so their neighbours' counts and shares take in part of that weight.", "The remaining notes are on the crystal's structure and ground state.", "The crystal's relaxation moved far from the starting structure."]}, "run_times": {"this_property": ["Our DFT code, r²SCAN+rVV10 single point with density of states (4 atoms, 245 k-points, 2,816-point k-mesh for the density of states): 24 s on 16 vCPUs (Intel Xeon)."]}}